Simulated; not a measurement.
{"formula": "NaLi3Mg4F12", "space_group": "Im-3", "property": "refractive index and optical absorption", "method": {"name": "r²SCAN by independent particles, moved to HSE06's gap, without excitons, local fields, phonons or spin–orbit coupling", "program": "dft", "known_error": "In our tests on 54 crystals with direct gaps over 1.2 eV, it missed the refractive index measured below the gap by 3% on average, while Abbe numbers were about a quarter too high, and absorption near the edge was often only half the measured."}, "notes": ["The onsets rest on HSE06's gap, which is too narrow in such halides, and leave out excitons, which lower a real edge and so take back part of that error. In our tests on five, that gap lay from 1.5 eV under the measured edge of absorption to 0.3 above it.", "The remaining notes are on the crystal's structure and ground state.", "The gap of a halide in r²SCAN is typically 25 to 35% too narrow, by our tests."], "values": {"refractive_index_at_long_wavelengths": 1.37, "electronic_permittivity": 1.88, "refractive_index_at_589_nm": 1.38, "abbe_number": 120, "onset_of_direct_absorption_at_1_per_μm_eV": 9.72, "onset_above_band_gap_eV": 0.08, "onset_of_direct_absorption_at_10_per_μm_eV": 10.11, "direct_absorption_at_589_nm_per_μm": 0, "efficiency_of_an_ideal_solar_cell_0.5_μm_thick_by_direct_absorption_percent": 0.0}, "structure": {"cell": {"a": 7.431}, "sites": [["Na", "2a", 0, 0, 0], ["Li", "6b", 0, 0.5, 0.5], ["Mg", "8c", 0.25, 0.25, 0.25], ["F", "24g", 0, 0.1798, 0.3062]], "relaxed_in": "r²SCAN", "starting_structure": "a calculated one from the Alexandria database"}, "ground_state": {"method": "r²SCAN", "program": "dft", "energy_above_hull_meV_per_atom": 32, "magnetic_order": "none"}, "notes_on_the_results": {"notes": ["Every transition is moved up by 1.36 eV, which makes the least direct gap 9.72 eV, as in HSE06. The band gap in HSE06 is 9.64 eV, and without phonons nothing is absorbed between the two.", "The transition across r²SCAN's least direct gap, at Γ, is allowed: its Kane energy 2|p|²/m is 7.22 eV, as a mean over polarisations. That is summed over the 3 transitions within about 0.03 eV of the lowest.", "Up to 17 eV, the mean ε₂, smoothed by 0.1 eV, has peaks of 1.1 at 13.9 eV and 1.2 at 14.8 eV."]}, "run_times": {"this_property": ["HSE06 single point with band energies (20 atoms, 3×3×3 k-mesh, bands at 3 k-points): 13 s on 16 vCPUs (Intel Xeon).", "r²SCAN single point with independent-particle optics (20 atoms, 5×5×5 k-mesh, 130 bands, k·p interpolation between the k-points): 60 s on 4 vCPUs (Intel Xeon).", "r²SCAN single point with independent-particle optics (20 atoms, 5×5×5 k-mesh, 1 k-point for the optics, 42 empty bands): 18 s on 4 vCPUs (Intel Xeon).", "Together these used 8.7 vCPU-minutes."]}}